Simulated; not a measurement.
{"series": "Capture at the (0/-1) level of Zn_In in bixbyite In₂O₃, alone and with a neighbouring defect", "what_changes": "the neighbour", "about": "These values are gathered from the members' own records, and the series may have further members that aren't given here. A pair of members is compared in the methods that have both. The methods disagree on it if two put it in opposite orders, each by more than any stated margin, and it's otherwise too close to tell if one is within that margin. Signs are counted likewise. A percentage is null where the mean size is within the margin. Agreement between methods doesn't show that they're right.", "quantities": [{"quantity": "the level above the valence band, in eV", "methods_and_checks": ["DFT, in supercells of 120 to 224 sites, with the screened hybrid HSE06, r²SCAN with 1/ε∞ of exact exchange (DD-r²SCAN), the middle-range hybrid HISS and plain r²SCAN. Each has its own band edges and its own curves, along the line between the two charges' minima. A small v is a vacancy. HSE06's levels passed their lab check, missing 55 measured ones, mostly in Si, Ge and GaN, by 0.13 eV on average (10% of the gap), while HISS's and r²SCAN's failed it. HSE06's differences within a host missed by 0.14 eV, nearly their own mean size, its only three in oxides were about 0.4 eV too shallow, and no gate oxide or silicon nitride was checked."], "members": [{"member": "Zn_In–v_In", "note": "It lies on site 1 of In's 2 kinds (6 O at a mean 2.18 Å in the crystal) and site 2 of In's 2 kinds (6 O at a mean 2.19 Å in the crystal). Its own record has further notes.", "HSE06": 1.67, "DD-r²SCAN": 2.12, "HISS": 2.07}, {"member": "N_O–Zn_In", "note": "It lies on site 2 of In's 2 kinds (6 O at a mean 2.19 Å in the crystal). 0 is never the stable charge. Its own record has further notes.", "HSE06": 1.97, "DD-r²SCAN": 2.16, "HISS": 2.33, "r²SCAN": 1.07}, {"member": "Zn_In–F_i", "note": "It lies on site 1 of In's 2 kinds (6 O at a mean 2.18 Å in the crystal). Its own record has further notes. The search for starts, in HSE06 or r²SCAN, met a state well under its own lowest Zn_In–F_i(0), at this charge or another, in which the host had rearranged further or another defect had formed. That state wasn't taken as a start.", "HSE06": 0.91, "DD-r²SCAN": 1.29, "HISS": 1.19}, {"member": "Al_In–Zn_In", "note": "It lies on site 1 of In's 2 kinds (6 O at a mean 2.18 Å in the crystal) and site 2 of In's 2 kinds (6 O at a mean 2.19 Å in the crystal). Its own record has further notes."}, {"member": "Ga_In–Zn_In", "note": "It lies on site 1 of In's 2 kinds (6 O at a mean 2.18 Å in the crystal) and site 2 of In's 2 kinds (6 O at a mean 2.19 Å in the crystal). Its own record has further notes. The search for starts, in HSE06 or r²SCAN, met a state well under its own lowest Ga_In–Zn_In(0), at this charge or another, in which the host had rearranged further or another defect had formed. That state wasn't taken as a start.", "HSE06": 1.01, "DD-r²SCAN": 1.58, "HISS": 1.55}]}, {"quantity": "the mean of the two charges' relaxation energies, in eV", "methods_and_checks": ["DFT, in supercells of 120 to 224 sites, with the screened hybrid HSE06, r²SCAN with 1/ε∞ of exact exchange (DD-r²SCAN), the middle-range hybrid HISS and plain r²SCAN. Each has its own band edges and its own curves, along the line between the two charges' minima. A small v is a vacancy. These missed their lab check: 20 in HSE06, mostly in GaN, were too large by 0.17 eV on average (53% of their mean), as an offset and not a factor, though changes within a host were good to 28%."], "members": [{"member": "Zn_In–v_In", "note": "It lies on site 1 of In's 2 kinds (6 O at a mean 2.18 Å in the crystal) and site 2 of In's 2 kinds (6 O at a mean 2.19 Å in the crystal). Its own record has further notes. HSE06's and DD-r²SCAN's rest on an extended curve.", "HSE06": 1.58, "DD-r²SCAN": 1.69, "HISS": 1.85}, {"member": "N_O–Zn_In", "note": "It lies on site 2 of In's 2 kinds (6 O at a mean 2.19 Å in the crystal). 0 is never the stable charge. Its own record has further notes. HSE06's, DD-r²SCAN's, HISS's and r²SCAN's rest on an extended curve.", "DD-r²SCAN": 2.97, "HISS": 3.33}, {"member": "Zn_In–F_i", "note": "It lies on site 1 of In's 2 kinds (6 O at a mean 2.18 Å in the crystal). Its own record has further notes.", "HSE06": 1.3, "DD-r²SCAN": 1.4, "HISS": 1.52}, {"member": "Al_In–Zn_In", "note": "It lies on site 1 of In's 2 kinds (6 O at a mean 2.18 Å in the crystal) and site 2 of In's 2 kinds (6 O at a mean 2.19 Å in the crystal). Its own record has further notes. r²SCAN's rests on an extended curve.", "HSE06": 1.0, "DD-r²SCAN": 1.17, "HISS": 1.32, "r²SCAN": 0.53}, {"member": "Ga_In–Zn_In", "note": "It lies on site 1 of In's 2 kinds (6 O at a mean 2.18 Å in the crystal) and site 2 of In's 2 kinds (6 O at a mean 2.19 Å in the crystal). Its own record has further notes.", "HSE06": 0.98, "DD-r²SCAN": 1.15, "HISS": 1.31}]}, {"quantity": "the classical barrier to capturing an electron, in eV, where the level is in the gap and the curves give one under 2.5", "methods_and_checks": ["DFT, in supercells of 120 to 224 sites, with the screened hybrid HSE06, r²SCAN with 1/ε∞ of exact exchange (DD-r²SCAN), the middle-range hybrid HISS and plain r²SCAN. Each has its own band edges and its own curves, along the line between the two charges' minima. A small v is a vacancy. These missed their lab check: half of 16 in HSE06 were 0.12 to 2.3 eV where the measured activation energy is under 0.09, so a high one doesn't show that the real capture is slow."], "members": [{"member": "Zn_In–v_In", "note": "It lies on site 1 of In's 2 kinds (6 O at a mean 2.18 Å in the crystal) and site 2 of In's 2 kinds (6 O at a mean 2.19 Å in the crystal). Its own record has further notes. DD-r²SCAN's rests on an extended curve.", "DD-r²SCAN": 0.03, "HISS": 0.03}, {"member": "N_O–Zn_In", "note": "It lies on site 2 of In's 2 kinds (6 O at a mean 2.19 Å in the crystal). 0 is never the stable charge. Its own record has further notes. HSE06's rests on an extended curve."}, {"member": "Zn_In–F_i", "note": "It lies on site 1 of In's 2 kinds (6 O at a mean 2.18 Å in the crystal). Its own record has further notes.", "HSE06": 0.0, "DD-r²SCAN": 0.01, "HISS": 0.01}, {"member": "Al_In–Zn_In", "note": "It lies on site 1 of In's 2 kinds (6 O at a mean 2.18 Å in the crystal) and site 2 of In's 2 kinds (6 O at a mean 2.19 Å in the crystal). Its own record has further notes.", "HSE06": 0.02, "DD-r²SCAN": 0.07, "HISS": 0.06, "r²SCAN": 0.07}, {"member": "Ga_In–Zn_In", "note": "It lies on site 1 of In's 2 kinds (6 O at a mean 2.18 Å in the crystal) and site 2 of In's 2 kinds (6 O at a mean 2.19 Å in the crystal). Its own record has further notes.", "HSE06": 0.04, "DD-r²SCAN": 0.09, "HISS": 0.07}]}, {"quantity": "the classical barrier to capturing a hole, in eV, where the level is in the gap and the curves give one under 2.5", "methods_and_checks": ["DFT, in supercells of 120 to 224 sites, with the screened hybrid HSE06, r²SCAN with 1/ε∞ of exact exchange (DD-r²SCAN), the middle-range hybrid HISS and plain r²SCAN. Each has its own band edges and its own curves, along the line between the two charges' minima. A small v is a vacancy. These missed their lab check: half of 16 in HSE06 were 0.12 to 2.3 eV where the measured activation energy is under 0.09, so a high one doesn't show that the real capture is slow."], "members": [{"member": "Zn_In–v_In", "note": "It lies on site 1 of In's 2 kinds (6 O at a mean 2.18 Å in the crystal) and site 2 of In's 2 kinds (6 O at a mean 2.19 Å in the crystal). Its own record has further notes. HSE06's, DD-r²SCAN's and HISS's rest on an extended curve.", "HSE06": 0.01, "DD-r²SCAN": 0.05, "HISS": 0.03}, {"member": "N_O–Zn_In", "note": "It lies on site 2 of In's 2 kinds (6 O at a mean 2.19 Å in the crystal). 0 is never the stable charge. Its own record has further notes.", "HSE06": 0.0, "DD-r²SCAN": 0.04, "HISS": 0.0, "r²SCAN": 0.04}, {"member": "Zn_In–F_i", "note": "It lies on site 1 of In's 2 kinds (6 O at a mean 2.18 Å in the crystal). Its own record has further notes. HSE06's, DD-r²SCAN's and HISS's rest on an extended curve.", "HSE06": 0.01, "DD-r²SCAN": 0.0, "HISS": 0.01}, {"member": "Al_In–Zn_In", "note": "It lies on site 1 of In's 2 kinds (6 O at a mean 2.18 Å in the crystal) and site 2 of In's 2 kinds (6 O at a mean 2.19 Å in the crystal). Its own record has further notes. HSE06's, DD-r²SCAN's, HISS's and r²SCAN's rest on an extended curve.", "HSE06": 0.01, "HISS": 0.05, "r²SCAN": 0.01}, {"member": "Ga_In–Zn_In", "note": "It lies on site 1 of In's 2 kinds (6 O at a mean 2.18 Å in the crystal) and site 2 of In's 2 kinds (6 O at a mean 2.19 Å in the crystal). Its own record has further notes. HSE06's and HISS's rest on an extended curve.", "HSE06": 0.01, "HISS": 0.01}]}]}